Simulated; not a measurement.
{"formula": "Mg4NF5", "space_group": "C2/m", "property": "spin–orbit splittings at the band edges", "method": {"name": "r²SCAN with spin–orbit coupling", "program": "dft", "known_error": "In our tests on 11 semiconductors with no atom heavier than tellurium, r²SCAN's split-off energies were typically 5% under the measured ones (in Carrier and Wei, arXiv:cond-mat/0403409), while its gaps are usually too narrow, and its spin splittings have had only one test against measurement (Sakano et al., arXiv:1205.3005)."}, "notes": ["The bands, and so the gap, were made self-consistent with spin–orbit coupling, with no atom moved.", "The crystal has an inversion, which with time reversal keeps every level twofold, so no band's spins are split.", "The remaining notes are on the crystal's structure and ground state.", "The gap of a halide in r²SCAN is typically 25 to 35% too narrow, by our tests."], "structure": {"cell": {"a": 12.768, "b": 3.092, "c": 5.915, "beta": 106.16}, "sites": [["Mg", "4i", 0.1694, 0, 0.1277], ["Mg", "4i", 0.4976, 0, 0.2349], ["N", "2a", 0, 0, 0], ["F", "2c", 0, 0, 0.5], ["F", "4i", 0.3259, 0, 0.1243], ["F", "4i", 0.3325, 0, 0.668]], "relaxed_in": "r²SCAN", "starting_structure": "a calculated one from the Alexandria database"}, "values": {"r²SCAN_gap_without_the_coupling_eV": 2.71, "r²SCAN_gap_with_the_coupling_eV": 2.71, "valence_top_at": "Γ", "conduction_bottom_at": "Γ", "valence_spin_splitting_meV": 0, "valence_spin_splitting_coefficient_α_eV_Å": 0, "conduction_spin_splitting_meV": 0, "conduction_spin_splitting_coefficient_α_eV_Å": 0}, "ground_state": {"method": "r²SCAN", "program": "dft", "energy_above_hull_meV_per_atom": 93, "magnetic_order": "none"}, "notes_on_the_results": {"notes": ["Without the coupling, neither edge is a threefold level that lies clear of the other bands, so no split-off energy is given."]}, "run_times": {"this_property": ["r²SCAN+SOC single point with band energies (10 atoms, 96 k-points, with a search for the band edges over many further k-points): 10 s on 16 vCPUs (AMD EPYC)."]}}